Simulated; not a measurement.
{"formula": "PbIn2Br8", "space_group": "C2/c", "property": "orbital make-up of the electronic states", "method": {"name": "r²SCAN+rVV10, with Löwdin's projections of the states", "program": "our DFT code", "known_error": "In our tests on 61 crystals, our DFT code and VASP agreed within 0.05 eV on a centre and 1 point on a share nine times in ten, but another choice of orbitals often changes a share by 10 to 60% of itself, and typically moves a centre by 0.1 eV, or by 0.3 for an early metal's d and 0.7 for a metal's p."}, "notes": ["Our DFT code projects the states on free atoms' orbitals, made orthogonal by Löwdin's method, and our own script averages over energy, so counts and shares are approximate.", "A shell's centre is the mean energy of the middle 80% of its filled states, over all its element's atoms, and its marks are the means around their 10% and 90% points. Its count includes its share of the bonds, so a formally empty shell has one too.", "Energies are from the valence-band top, and states are counted down to −17 eV. A shell may have gaps between its marks, so its centre is a mean and needn't be a level. Weight in a distant band can pull a mark far out, and the centre too.", "The shares of the highest filled and the lowest empty state are means over any states that are degenerate with them. Those within 0.3 eV can differ, since a flatter band nearby can outweigh that state.", "The rest of the states lies in shells that aren't named, such as most elements' outer s, or in no orbital, as between the atoms.", "These states are calculated without spin–orbit coupling, which would split Br 4p, In 5p and Pb 6p.", "The remaining notes are on the crystal's structure and ground state.", "Without spin–orbit coupling, the gap in r²SCAN+rVV10 of a halide of Tl or Pb is typically about 10% too narrow.", "With spin–orbit coupling a gap in r²SCAN+rVV10 is usually too narrow, so it needn't be nearer the real one than the gap without."], "caution": "The crystal's structure or ground state is in some doubt; see the notes after the results.", "structure": {"cell": {"a": 17.295, "b": 9.717, "c": 12.375, "beta": 133.46}, "sites": [["Pb", "4e", 0, 0.0143, 0.25], ["In", "8f", 0.0924, 0.2715, 0.0531], ["Br", "8f", 0.0899, 0.1566, 0.6474], ["Br", "8f", 0.1429, 0.2467, 0.2989], ["Br", "8f", 0.1104, 0.5052, -0.0052], ["Br", "8f", 0.2011, 0.0976, 0.0475]], "relaxed_in": "r²SCAN+rVV10", "starting_structure": "a calculated one from the Alexandria database"}, "values": {"filled_shells": {"Pb 6s": {"electrons_per_atom": 2.0, "centre_eV": -6.48, "lower_mark_eV": -7.1, "upper_mark_eV": -0.7}, "Pb 6p": {"electrons_per_atom": 1.3, "centre_eV": null, "lower_mark_eV": null, "upper_mark_eV": -1.4}, "In 5s": {"electrons_per_atom": 0.9, "centre_eV": -5.82, "lower_mark_eV": -14.1, "upper_mark_eV": -4.4}, "In 5p": {"electrons_per_atom": 1.4, "centre_eV": null, "lower_mark_eV": null, "upper_mark_eV": -1.6}, "Br 4p": {"electrons_per_atom": 5.3, "centre_eV": -1.46, "lower_mark_eV": -3.4, "upper_mark_eV": -0.3}}, "shares_within_0.3_eV_of_the_valence_band_top_percent": {"Br 4p": 95, "Pb 6s": 4, "the rest": 1}, "shares_within_0.3_eV_of_the_conduction_band_bottom_percent": {"In 5s": 47, "Br 4p": 37, "Pb 6p": 6, "In 5p": 2, "the rest": 8}, "shares_of_the_highest_filled_state_percent": {"Br 4p": 99, "the rest": 1}, "shares_of_the_lowest_empty_state_percent": {"In 5s": 51, "Br 4p": 37, "Pb 6p": 3, "In 5p": 1, "the rest": 8}}, "ground_state": {"method": "r²SCAN+rVV10", "program": "our DFT code", "energy_above_hull_meV_per_atom": 64, "magnetic_order": "none"}, "notes_on_the_results": {"notes": ["Part of Pb 6p lies far down, among the s bands, which pull its lower mark down to −12.8 eV, and can pull its centre too, which comes out at −3.27 eV, so neither is given as a value.", "Part of In 5p lies far down, among the s bands, which pull its lower mark down to −14.4 eV, and can pull its centre too, which comes out at −5.77 eV, so neither is given as a value.", "The remaining notes are on the crystal's structure and ground state.", "The crystal's relaxation moved far from the starting structure."]}, "run_times": {"this_property": ["Our DFT code, r²SCAN+rVV10 single point with density of states (22 atoms, 4×4×4 k-mesh, 8×8×8 k-mesh for the density of states): 72 s on 16 vCPUs (AMD EPYC)."]}}